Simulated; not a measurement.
{"formula": "HfMn6Ga6", "space_group": "Imm2", "property": "magnetic ground state among collinear orders", "method": {"name": "r²SCAN", "program": "dft", "known_error": "On metals of V to Ni other than oxides and halides in our tests, it told rightly whether a magnet has a net moment or is an antiferromagnet in 82 of 96, made strong magnets' net moments 14% too large on average, and gave moments to 13 of 22 that have no magnetic order. Its competing phases and elements may have used any of our builds. Put on one zero, their energies agreed within 0.13 meV per atom in nine of ten, but about one magnetic run in fifty ended in another state."}, "notes": ["The moments are spins alone, and a site's is that within a sphere whose radius is about 0.4 of its atom's shortest bond.", "A label such as Mn1 counts that element's sites, in the structure's order.", "The values with spin–orbit coupling rest on a further run, with no atom moved and the spins started along c. All the others leave it out.", "Plain r²SCAN's moments in the antiferromagnetic metals that we tested were about right where the measured ones are large, but 1 to 2 μB too high where those are about 2 μB or less. Plain r²SCAN also gives moments, small or large, to many metals that have no magnetic order.", "r²SCAN's large moments on Mn made several metals' volumes over 5% too large in our tests."], "caution": "Some of these results are doubtful; see the notes after them.", "values": {"magnetic_order": "antiferromagnetic", "kind_of_order_is_decided_in_this_method": true, "net_moment_μB_per_formula_unit": 0.0, "site_moments_μB": {"Hf": [0.11, -0.11], "Mn1": [2.98, -2.98], "Mn2": [3.22, -3.22], "Ga1": [0.04, -0.04], "Ga3": [0.05, -0.05]}, "with_spin_orbit": {"sizes_of_spin_moments_μB": {"Mn": {"from": 2.98, "to": 3.22}}}, "without_it_on_the_same_k_points": {"sizes_of_spin_moments_μB": {"Mn": {"from": 2.98, "to": 3.22}}}, "list_of_orders": [{"order": "the ground state's order (spins opposed in half of the Mn1–Mn2 pairs at 2.55 Å, all of the Mn2–Mn2 pairs at 2.56 Å, none of the Mn1–Mn1 pairs at 3.99 Å and none of the Mn2–Mn2 pairs at 4.23 Å)", "energy_meV_per_magnetic_atom": -68}, {"order": "spins opposed in half of the Mn1–Mn2 pairs at 2.55 Å, none of the Mn2–Mn2 pairs at 2.56 Å, none of the Mn1–Mn1 pairs at 3.99 Å and all of the Mn2–Mn2 pairs at 4.23 Å", "energy_meV_per_magnetic_atom": -28}, {"order": "spins opposed in half of the Mn1–Mn2 pairs at 2.55 Å, none of the Mn2–Mn2 pairs at 2.56 Å, none of the Mn1–Mn1 pairs at 3.99 Å and none of the Mn2–Mn2 pairs at 4.23 Å", "energy_meV_per_magnetic_atom": -28}, {"order": "parallel spins", "energy_meV_per_magnetic_atom": 0}, {"order": "spins opposed in all of the Mn1–Mn2 pairs at 2.55 Å, none of the Mn2–Mn2 pairs at 2.56 Å, none of the Mn1–Mn1 pairs at 3.99 Å and none of the Mn2–Mn2 pairs at 4.23 Å", "energy_meV_per_magnetic_atom": 5.6}]}, "structure": {"cell": {"a": 8.464, "b": 8.907, "c": 5.165}, "sites": [["Hf", "2a", 0, 0, 0], ["Mn", "4c", 0.2465, 0, 0.4919], ["Mn", "8e", 0.2451, 0.2533, 0.2269], ["Ga", "4c", 0.3404, 0, 0.0075], ["Ga", "4d", 0, 0.1643, 0.4866], ["Ga", "4d", 0, 0.3434, 0.9574]], "relaxed_in": "r²SCAN", "starting_structure": "a calculated one from the Open Quantum Materials Database"}, "ground_state": {"method": "r²SCAN", "program": "dft", "energy_above_hull_meV_per_atom": 49}, "notes_on_the_results": {"notes": ["By their coarse meshes of k-points, the list's energies can be several meV off.", "The crystal's relaxation began in space group Immm with 13 atoms in the primitive cell, and didn't keep that symmetry.", "Spins are opposed in all of the Mn1–Mn2 pairs at 2.51 Å and in all of the Mn2–Mn2 pairs at 2.58 Å. The spins form (001) layers 1.2 to 1.4 Å apart, two up and two down.", "This is the lowest state found from 19 collinear starts. The list's distances and energies, per Mn, are from rougher runs with fewer k-points, on the structure relaxed from parallel spins. With the two compared states relaxed and with the full k-points, this state lies 120 meV per Mn below parallel spins. The list leaves out further states, from −16.4 up."]}}